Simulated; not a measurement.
{"formula": "Tb3Ni19B10", "space_group": "C2/m", "property": "Bader charges", "method": {"name": "r²SCAN, with Bader's analysis of the density", "program": "our DFT code", "known_error": "In our tests on ten compounds of lanthanides with 4f in the core, our DFT code's charge on the lanthanide was 0.03 to 0.08 e higher than VASP's, and no other element's differed by more."}, "notes": ["Sites are numbered by element in the order of the structure's list, and are given only where an element's atoms differ by 0.05 e or more.", "A Bader charge is not an oxidation state: in a salt it's usually smaller, and in an alloy it also counts how the atoms share the space.", "Our own script averages the atoms' charges, and gives any maximum of the density on a bond between two like atoms of a non-metal or metalloid to those atoms.", "Electrons between the atoms, as in an electride, count as an atom's unless the density has a maximum there.", "The remaining notes are on the crystal's structure and ground state.", "Tb is calculated as trivalent, with its 4f electrons held in the core, so their moment and levels are left out. Its PAW file is pslibrary's, regenerated with an added f projector that was set by agreement with VASP."], "values": {"mean_charges_e": {"Tb": 1.62, "Ni": -0.09, "B": -0.32}, "charges_of_unlike_sites_e": {"Tb1": 1.54, "Tb2": 1.66, "Ni1": -0.02, "Ni2": -0.01, "Ni3": -0.1, "Ni4": -0.11, "Ni5": -0.17, "Ni6": -0.11, "Ni7": -0.02, "B1": -0.32, "B2": -0.38, "B3": -0.27}, "mean_basin_volumes_Å3": {"Tb": 14.4, "Ni": 10.7, "B": 7.8}}, "structure": {"cell": {"a": 13.055, "b": 8.674, "c": 5.732, "beta": 91.45}, "sites": [["Tb", "2a", 0, 0, 0], ["Tb", "4i", 0.3743, 0, 0.6113], ["Ni", "2c", 0, 0, 0.5], ["Ni", "4i", 0.1626, 0, 0.7013], ["Ni", "4i", 0.1838, 0, 0.2701], ["Ni", "4i", 0.3783, 0, 0.1242], ["Ni", "8j", 0.0298, 0.258, 0.6988], ["Ni", "8j", 0.1281, 0.2499, 0.074], ["Ni", "8j", 0.2183, 0.2634, 0.6987], ["B", "4g", 0, 0.3817, 0], ["B", "8j", 0.1182, 0.1814, 0.4303], ["B", "8j", 0.2456, 0.1037, 0.9741]], "relaxed_in": "r²SCAN", "starting_structure": "a calculated one from the Materials Project"}, "ground_state": {"method": "r²SCAN", "program": "our DFT code", "energy_above_hull_meV_per_atom": 11, "magnetic_order_without_4f_moments": "none"}, "run_times": {"this_property": ["Our DFT code, r²SCAN single point with Bader charges (32 atoms, 288 k-points): 1.8 min on 16 vCPUs (Intel Xeon)."]}}